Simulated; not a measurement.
{"formula": "SrSO4", "space_group": "Cmcm", "property": "band gap under pressure", "method": {"name": "r²SCAN, from cells of slightly less and more volume with the shape and atoms relaxed, at 0 K", "program": "dft", "known_error": "In our tests of r²SCAN on nine mostly stiff crystals without moments, the gap's dE/d ln V was on average 1.0 eV from the measured one and its dE/dP 7 meV per GPa, though a soft crystal's error per GPa can be many times that."}, "notes": ["The remaining notes are on the crystal's structure and ground state.", "The gap in r²SCAN is typically 20 to 30% too narrow, by our tests."], "values": {"gap_slope_with_pressure_meV_per_GPa": 88.3, "gap_slope_with_log_volume_eV": -5.06, "least_direct_gap_slope_with_log_volume_eV": -5.25, "hydrostatic_bulk_modulus_GPa": 57.3}, "measured": ["Measured on SrSO4 (celestine, Pnma): bulk modulus 81.9 GPa (adiabatic).", "Measured on SrSO4 (Pnma): bulk modulus 63 GPa (100 K).", "Measured on SrSO4 (celestite, Pnma): bulk modulus 81.8 GPa (single crystal, 298 K, adiabatic)."], "structure": {"cell": {"a": 7.275, "b": 6.503, "c": 7.376}, "sites": [["Sr", "4c", 0, 0.1598, 0.25], ["S", "4c", 0, 0.6606, 0.25], ["O", "8f", 0, 0.2037, 0.5887], ["O", "8g", 0.1643, 0.5262, 0.25]], "relaxed_in": "r²SCAN", "starting_structure": "a calculated one from the Alexandria database"}, "ground_state": {"method": "r²SCAN", "program": "dft", "energy_above_hull_meV_per_atom": 9, "band_gap_eV": 6.56, "magnetic_order": "none"}, "notes_on_the_results": {"notes": ["With 2% less and more volume (steps of 0.02 in ln V), and the shape and atoms relaxed, the pressure changes by +1.21 and −1.09 GPa, which is a bulk modulus of 57.3 GPa. Each 1% of volume changes a by 0.39%, b by 0.27% and c by 0.34%.", "The r²SCAN gap changes by +101 meV when squeezed and by −101 meV when stretched, so dE/d ln V is −5.06 eV and dE/dP is 88.3 meV per GPa.", "The least direct gap changes by +105 meV when squeezed and by −105 meV when stretched, so its dE/d ln V is −5.25 eV and its dE/dP is 91.6 meV per GPa.", "The remaining notes are on the crystal's structure and ground state.", "The crystal lies 9 meV per atom above another structure of this formula, one built by analogy with a form of SrSeO₄, in space group P2_1/c.", "Another structure of this formula, a measured one (COD 9004483) in space group Pnma, lies 7 meV per atom below the crystal."]}, "run_times": {"this_property": ["r²SCAN relaxation in a fixed cell, 6 runs (12 atoms, 216 k-points): from 8 s (2 steps) to 16 s (5 steps) on 16 vCPUs (AMD EPYC), summing to 65 s.", "r²SCAN single point with band energies, 3 runs (12 atoms, bands at 42 k-points): from 8 s (72 k-points) to 10 s (75 k-points) on 4 vCPUs (AMD EPYC), summing to 27 s.", "Together these used 19 vCPU-minutes."]}}